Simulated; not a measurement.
{"formula": "ScPd4Pt", "space_group": "Cmmm", "property": "optical response and colour of a metal", "method": {"name": "r²SCAN", "program": "dft", "known_error": "In our tests on 21 metals, its reflectance near 633 nm missed the measured one by 4 percentage points in the median, but by 19 to 28 in copper, TiN and AuAl₂, and in an earlier test by 38 in VN."}, "notes": ["The spectrum is that of independent particles, without local fields or spin–orbit coupling. The free electrons' damping isn't calculated, but taken as 0.1 eV. The transitions between bands are smeared by 0.1 eV, and their lifetimes, which would smooth peaks and dips, are left out.", "A reflectance is a flat surface's at normal incidence, and the colour is that of its mirror reflection in daylight. They and ε are means over polarisations. The film is free-standing and has that mean ε, and the sunlight is AM1.5G. The sphere is far smaller than the wavelength, and a value for a range is a mean over photon energy. The dip is the lowest clear local minimum from 390 to 750 nm, and its place is only rough.", "The lowest plasmon is taken as the first energy at which ε₁ rises through zero with an ε₂ under 2, or under 5 if that zero is sharp. The strongest peak of energy loss can lie far higher. Over 8 eV ε₁ often grazes zero, so the plasmon can be many eV wide, and another zero could have counted. Its energy hasn't been tested against measurement."], "structure": {"cell": {"a": 3.947, "b": 11.785, "c": 3.991}, "sites": [["Sc", "2a", 0, 0, 0], ["Pd", "4i", 0, 0.335, 0], ["Pd", "4j", 0, 0.1681, 0.5], ["Pt", "2c", 0.5, 0, 0.5]], "relaxed_in": "r²SCAN", "starting_structure": "a calculated one from the Alexandria database"}, "values": {"unscreened_plasma_energy_of_free_electrons_eV": 4.31, "least_unscreened_plasma_energy_over_polarisations_eV": 4.18, "polarisation_of_plasmon_and_onset": "none, as they are those of the mean ε", "lowest_plasmon_eV": 8.67, "interband_onset_eV": null, "reflectance_percent": {"450 nm": 60, "550 nm": 55, "633 nm": 55, "650 nm": 56}, "permittivity_at_633_nm": {"ε1": -1.1, "ε2": 20}, "dip_in_reflectance": {"wavelength_nm": 600, "reflectance_percent": 53}, "interband_ε2": {"0.5 eV": 61, "0.75 eV": 51, "1 eV": 43, "1.25 eV": 37, "1.5 eV": 31, "2 eV": 20, "3 eV": 15, "5 eV": 6.8}, "plasmonic_quality_−ε1/ε2_at_633_nm": 0.06, "colour_CIELAB": {"L*": 79, "a*": 0, "b*": -4, "C*": 4}, "sunlight_absorbed_by_an_opaque_piece_percent": 38, "daylight_through_a_10_nm_film_percent": 19, "width_of_hyperbolic_range_eV": 0.0, "absorption_of_a_small_sphere_in_water_um2_per_um3": {"400 to 700 nm": 12, "700 to 1350 nm": 4.4}, "mean_interband_ε2_from_800_to_2500_nm": 44}, "ground_state": {"method": "r²SCAN", "program": "dft", "energy_above_hull_meV_per_atom": 0, "magnetic_order": "none"}, "notes_on_the_results": {"notes": ["The free electrons' plasma energy is 4.31 eV (4.4 along a, 4.2 along b and 4.4 along c). The mean ε₁ first rises through zero at 2.00 eV, but with an ε₂ of 20 that is too damped to count as a plasmon. The lowest zero that is sharp, or has little loss, is the plasmon at 8.67 eV.", "The mean ε₂ of the transitions between bands is already over 1 at 0.3 eV, the lowest energy that is looked at, so no onset is given. A clear window, in which it stays under 1 just above the plasmon, is looked for only where the plasmon lies under 5 eV.", "At 633 nm, by axis, ε is −3.8 + 22i along a, 0.53 + 21i along b and −0.19 + 17i along c. Depending on the polarisation, it reflects 58% along a, 54% along b and 51% along c, a contrast of 7 points.", "The absorption of a small sphere of it in water has no strong, clear peak between 0.5 and 5 eV, but rises to 78 μm² per μm³ by 5 eV. The sphere's plasmon needs ε₁ near −3.5 and a small ε₂.", "From 1.95 eV to 2.48 eV, ε₁ is negative for one polarisation and positive for another. But to count as hyperbolic it has to be larger in size than ε₂ in both, and no such range is 0.05 eV wide. Within that stretch it comes nearest at 2.28 eV, where ε is −3.5 + 19i along a, 7.2 + 30i along b and 3.3 + 23i along c."]}, "run_times": {"this_property": ["r²SCAN single point with independent-particle optics (6 atoms, 648 k-points, 59 empty bands, k·p interpolation between the k-points): 30 min on 4 vCPUs (AMD EPYC)."]}}